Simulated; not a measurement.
{"formula": "Au2Zn5", "space_group": "C2/c", "property": "optical response and colour of a metal", "method": {"name": "r²SCAN", "program": "dft", "known_error": "In our tests on 21 metals, its reflectance near 633 nm missed the measured one by 4 percentage points in the median, but by 19 to 28 in copper, TiN and AuAl₂, and in an earlier test by 38 in VN."}, "notes": ["The spectrum is that of independent particles, without local fields or spin–orbit coupling. The free electrons' damping isn't calculated, but taken as 0.1 eV. The transitions between bands are smeared by 0.1 eV, and their lifetimes, which would smooth peaks and dips, are left out.", "A reflectance is a flat surface's at normal incidence, and the colour is that of its mirror reflection in daylight. They and ε are means over polarisations. The film is free-standing and has that mean ε, and the sunlight is AM1.5G. The sphere is far smaller than the wavelength, and a value for a range is a mean over photon energy.", "r²SCAN puts the filled d bands of Au too high, so any transitions from them begin too low, in a true metal by some tenths of an eV.", "The lowest plasmon is taken as the first energy at which ε₁ rises through zero with an ε₂ under 2, or under 5 if that zero is sharp. The strongest peak of energy loss can lie far higher. Over 8 eV ε₁ often grazes zero, so the plasmon can be many eV wide, and another zero could have counted. Its energy hasn't been tested against measurement."], "structure": {"cell": {"a": 14.192, "b": 4.566, "c": 7.177, "beta": 102.51}, "sites": [["Au", "8f", 0.1231, 0.1837, 0.1007], ["Zn", "4e", 0, 0.825, 0.25], ["Zn", "8f", 0.0716, 0.3211, 0.4279], ["Zn", "8f", 0.1931, 0.3053, 0.7849]], "relaxed_in": "r²SCAN", "starting_structure": "a calculated one from the Alexandria database"}, "values": {"unscreened_plasma_energy_of_free_electrons_eV": 6.9, "least_unscreened_plasma_energy_over_polarisations_eV": 6.32, "polarisation_of_plasmon_and_onset": "in the direction in which the crystal conducts best", "lowest_plasmon_eV": 11.02, "interband_onset_eV": null, "reflectance_percent": {"450 nm": 67, "550 nm": 72, "633 nm": 78, "650 nm": 79}, "permittivity_at_633_nm": {"ε1": -19, "ε2": 14}, "interband_ε2": {"0.5 eV": 125, "0.75 eV": 77, "1 eV": 43, "1.25 eV": 31, "1.5 eV": 22, "2 eV": 13, "3 eV": 10, "5 eV": 3.8}, "plasmonic_quality_−ε1/ε2_at_633_nm": 1.4, "colour_CIELAB": {"L*": 88, "a*": 3, "b*": 4, "C*": 5}, "sunlight_absorbed_by_an_opaque_piece_percent": 20, "daylight_through_a_10_nm_film_percent": 25, "width_of_hyperbolic_range_eV": 0.0, "absorption_of_a_small_sphere_in_water_um2_per_um3": {"400 to 700 nm": 14, "700 to 1350 nm": 2.0}, "mean_interband_ε2_from_800_to_2500_nm": 53}, "ground_state": {"method": "r²SCAN", "program": "dft", "energy_above_hull_meV_per_atom": 26, "magnetic_order": "none"}, "notes_on_the_results": {"notes": ["The free electrons' plasma energy is 6.90 eV (7.5 along b, 6.9 at 18° from a and 6.3 at 31° from c). The plasmon is given for light polarised in the direction in which the crystal conducts best. With the transitions between bands, the lowest plasmon lies at 11.02 eV, where that polarisation's ε₁ rises through zero and ε₂, with the free electrons' part, is 1.6.", "For light polarised in the direction in which the crystal conducts best, the ε₂ of the transitions between bands is already over 1 at 0.3 eV, the lowest energy that is looked at, so no onset is given. A clear window, in which it stays under 1 just above the plasmon, is looked for only where the plasmon lies under 5 eV.", "At 633 nm, depending on the polarisation, the reflectance runs from 77 to 80%, a contrast of 3 points.", "The absorption of a small sphere of it in water has no strong, clear peak between 0.5 and 5 eV, but rises to 137 μm² per μm³ by 5 eV. The sphere's plasmon needs ε₁ near −3.5 and a small ε₂."]}, "run_times": {"this_property": ["r²SCAN single point with independent-particle optics (14 atoms, 270 k-points, 168 bands, k·p interpolation between the k-points): 80 s on 16 vCPUs (AMD EPYC)."]}}